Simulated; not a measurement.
{"series": "Planar faults in zinc-blende BeTe", "what_changes": "the fault or slip", "about": "These values are gathered from the members' own records, and the series may have further members that aren't given here. A pair of members is compared in the methods that have both. The methods disagree on it if two put it in opposite orders, each by more than any stated margin, and it's otherwise too close to tell if one is within that margin. Signs are counted likewise. A percentage is null where the mean size is within the margin. Agreement between methods doesn't show that they're right.", "quantities": [{"quantity": "the fault's energy, in mJ/m²", "methods_and_checks": [{"for": ["antiphase boundary on (1 1 0)", "shifted antiphase boundary on (1 1 0)"], "about": "r²SCAN relaxed a member in the DFT code, with plane waves and PAW, and any other functional is a single point on that structure, scaled to its own volume but for HSE06 and TASK. Boundaries of this sort haven't been checked against measurements."}, {"for": ["coherent twin boundary on (1 1 1)", "extrinsic stacking fault on (1 1 1)", "inclusion of four hexagonally stacked layers on (1 1 1)", "intrinsic stacking fault on (1 1 1)", "twin lamella three spacings thick on (1 1 1)"], "about": "r²SCAN relaxed a member in the DFT code, with plane waves and PAW, and any other functional is a single point on that structure, scaled to its own volume but for HSE06 and TASK. Against measured intrinsic, I2 and single Shockley faults in 20 semiconductors, the median error was 10% (6 mJ/m²) in r²SCAN, 11% in HSE06, 18% in PBEsol and 29% in LDA. r²SCAN missed by a factor of 1.7 to 4.6 in ZnO, where it was low, and in GaN, InN, BeO, ZnS and ZnSe, where it was high. Other stackings' energies weren't checked."}], "members": [{"member": "antiphase boundary on (1 1 0)", "note": "This boundary is only metastable. In the neutral, unstrained crystal its r²SCAN energy exceeds that of two free faces on its plane.", "r2SCAN": 1906.0, "HSE06": 1918.0, "PBEsol": 1788.0, "LDA": 1853.0}, {"member": "coherent twin boundary on (1 1 1)", "r2SCAN": 11.7, "HSE06": 11.5, "PBEsol": 5.0, "LDA": 5.0}, {"member": "extrinsic stacking fault on (1 1 1)", "r2SCAN": 23.9, "HSE06": 23.6, "PBEsol": 10.9, "LDA": 11.0}, {"member": "inclusion of four hexagonally stacked layers on (1 1 1)", "r2SCAN": 58.9, "HSE06": 58.4, "PBEsol": 37.4, "LDA": 39.6}, {"member": "intrinsic stacking fault on (1 1 1)", "r2SCAN": 27.6, "HSE06": 27.4, "PBEsol": 16.1, "LDA": 16.8}, {"member": "shifted antiphase boundary on (1 1 0)", "r2SCAN": 551.0, "HSE06": 555.0, "PBEsol": 565.0, "LDA": 608.0}, {"member": "twin lamella three spacings thick on (1 1 1)", "r2SCAN": 23.4, "HSE06": 23.1, "PBEsol": 10.2, "LDA": 10.2}], "agreement": {"margin": 2.0, "all methods": {"on_each_member's_sign": {"agree": 7, "disagree": 0}, "on_each_pair's_order": {"agree": 20, "disagree": 0, "too_close_to_tell": 1}}, "HSE06 against r2SCAN": {"on_each_member's_sign": {"agree": 7, "disagree": 0}, "on_each_pair's_order": {"agree": 20, "disagree": 0, "too_close_to_tell": 1}, "mean_difference": 2.07, "mean_absolute_difference_as_percent_of_the_mean_size": 0.7, "mean_absolute_difference_in_changes_between_members_as_percent_of_their_mean_size": 0.7}, "PBEsol against r2SCAN": {"on_each_member's_sign": {"agree": 7, "disagree": 0}, "on_each_pair's_order": {"agree": 20, "disagree": 0, "too_close_to_tell": 1}, "mean_difference": -24.3, "mean_absolute_difference_as_percent_of_the_mean_size": 7.6, "mean_absolute_difference_in_changes_between_members_as_percent_of_their_mean_size": 6.3}, "LDA against r2SCAN": {"on_each_member's_sign": {"agree": 7, "disagree": 0}, "on_each_pair's_order": {"agree": 20, "disagree": 0, "too_close_to_tell": 1}, "mean_difference": -8.41, "mean_absolute_difference_as_percent_of_the_mean_size": 6.6, "mean_absolute_difference_in_changes_between_members_as_percent_of_their_mean_size": 5.3}}}, {"quantity": "the narrowing of the gap in the repeated cell, in eV", "methods_and_checks": ["Repeating the fault confines an edge that it doesn't bind, which lessens a narrowing or makes it negative. A lone fault has no such part. r²SCAN relaxed a member in the DFT code, with plane waves and PAW, and any other functional is a single point on that structure, scaled to its own volume but for HSE06 and TASK. Against 12 measured falls of an exciton's energy at stacking faults, HSE06's narrowing had a median error of 23% (0.03 eV). It was within 15% for six of seven faults in 4H-SiC and 78% too large for the (4,1) fault, and 31 to 52% too small in GaN, ZnO and GaAs. Other boundaries' levels weren't checked. Cells half as long again moved five narrowings by 0.02 eV (14%) on average, and more than doubled 3C-SiC's, which is polar."], "members": [{"member": "antiphase boundary on (1 1 0)", "note": "This boundary is only metastable. In the neutral, unstrained crystal its r²SCAN energy exceeds that of two free faces on its plane.", "HSE06": 2.191, "r2SCAN": 2.302, "TASK": 3.005}, {"member": "coherent twin boundary on (1 1 1)", "HSE06": -0.039, "r2SCAN": -0.038, "TASK": -0.039}, {"member": "extrinsic stacking fault on (1 1 1)", "HSE06": -0.015, "r2SCAN": -0.015, "TASK": -0.017}, {"member": "inclusion of four hexagonally stacked layers on (1 1 1)", "HSE06": 0.005, "r2SCAN": 0.001, "TASK": -0.005}, {"member": "intrinsic stacking fault on (1 1 1)", "HSE06": -0.014, "r2SCAN": -0.015, "TASK": -0.018}, {"member": "shifted antiphase boundary on (1 1 0)", "HSE06": 0.103, "r2SCAN": 0.108, "TASK": 0.128}, {"member": "twin lamella three spacings thick on (1 1 1)", "HSE06": -0.017, "r2SCAN": -0.017, "TASK": -0.019}], "agreement": {"margin": 0.01, "all methods": {"on_each_member's_sign": {"agree": 6, "disagree": 0, "too_close_to_tell": 1}, "on_each_pair's_order": {"agree": 18, "disagree": 0, "too_close_to_tell": 3}}, "r2SCAN against HSE06": {"on_each_member's_sign": {"agree": 6, "disagree": 0, "too_close_to_tell": 1}, "on_each_pair's_order": {"agree": 18, "disagree": 0, "too_close_to_tell": 3}, "mean_difference": 0.016, "mean_absolute_difference_as_percent_of_the_mean_size": 5.1, "mean_absolute_difference_in_changes_between_members_as_percent_of_their_mean_size": 5.2}, "TASK against HSE06": {"on_each_member's_sign": {"agree": 6, "disagree": 0, "too_close_to_tell": 1}, "on_each_pair's_order": {"agree": 18, "disagree": 0, "too_close_to_tell": 3}, "mean_difference": 0.117, "mean_absolute_difference_as_percent_of_the_mean_size": 35.9, "mean_absolute_difference_in_changes_between_members_as_percent_of_their_mean_size": 36.4}}}]}